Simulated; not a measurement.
{"material": "amorphous Ta₆₄Mg₃₆ oxide", "nominal_atomic_percent": {"Mg": 12.16, "O": 66.22, "Ta": 21.62}, "how_its_cells_were_made": "The learned potential PET-MAD-S 1.6 cooled 6 melts of about 102 atoms (starting temperature 4000 to 4500 K) at 88 to 99 K/ps, with its pressure corrected to DFT's, to 45% of their starting temperature, and then to 300 K in a few ps. VASP, in r²SCAN+rVV10 without spin, then relaxed each glass's atoms and volume at 0 K. Springs kept the hot anions from pairing. So fast a quench leaves more disorder than a real glass has, and the composition may really crystallise or unmix.", "cell": "Number 2 of 6. One cell's values scatter about the glass's.", "atoms_in_the_cell": {"Mg": 12, "O": 67, "Ta": 22}, "structure": {"method": "A learned potential's quench, last relaxed in r²SCAN+rVV10 by our DFT code.", "cubic_cell_side_angstrom": 10.977, "positions_angstrom": {"Mg": [[0.75, 5.05, 3.17], [10.45, 1.7, 10.87], [1.12, 5.0, 10.42], [5.27, 9.35, 1.04], [5.05, 2.92, 7.55], [3.57, 5.79, 4.53], [8.12, 4.78, 4.36], [6.26, 7.02, 10.29], [7.84, 10.0, 10.29], [1.46, 8.23, 4.44], [8.11, 8.93, 7.52], [10.27, 8.97, 1.7]], "O": [[1.1, 8.77, 2.55], [6.3, 8.55, 6.27], [2.28, 0.95, 4.11], [1.93, 6.77, 0.33], [1.83, 5.85, 8.7], [4.18, 1.98, 1.11], [0.71, 6.27, 4.89], [1.23, 9.11, 8.54], [3.37, 7.83, 4.27], [7.72, 0.34, 3.37], [5.08, 5.23, 2.01], [0.54, 3.25, 3.8], [9.93, 1.71, 1.85], [2.54, 5.67, 2.76], [7.21, 6.2, 3.24], [8.05, 0.55, 5.92], [1.58, 1.32, 1.69], [3.01, 1.43, 9.74], [9.91, 1.78, 7.52], [3.71, 10.37, 7.84], [5.01, 8.87, 9.97], [8.78, 8.89, 3.3], [6.47, 10.92, 0.77], [10.37, 6.28, 10.14], [2.92, 4.22, 0.2], [5.4, 5.01, 7.5], [4.16, 1.8, 6.12], [6.56, 3.63, 3.59], [8.74, 4.52, 2.34], [8.68, 4.08, 10.58], [7.27, 2.53, 1.27], [4.39, 7.47, 7.68], [1.8, 1.04, 7.3], [0.17, 4.79, 1.28], [5.62, 2.08, 9.3], [2.84, 5.75, 6.44], [3.57, 10.08, 1.99], [0.49, 0.68, 9.47], [4.44, 6.13, 10.1], [9.24, 8.92, 9.17], [6.03, 8.69, 3.04], [9.05, 3.3, 5.26], [6.92, 7.4, 8.42], [3.6, 3.79, 8.66], [5.9, 3.93, 10.9], [9.24, 9.14, 5.99], [8.46, 1.27, 10.36], [4.9, 1.21, 3.47], [2.62, 9.91, 10.67], [9.47, 7.17, 1.65], [10.54, 0.21, 4.24], [6.44, 2.86, 6.11], [4.44, 10.14, 5.25], [10.83, 7.02, 7.54], [3.95, 7.74, 1.29], [6.85, 10.14, 8.47], [0.63, 3.9, 6.99], [5.34, 6.55, 5.13], [7.4, 6.01, 0.74], [0.36, 3.21, 9.74], [0.38, 8.71, 0.04], [9.1, 10.31, 0.94], [3.9, 3.89, 4.38], [7.81, 3.17, 8.25], [7.9, 5.8, 6.06], [7.0, 8.4, 0.56], [1.76, 9.74, 5.65]], "Ta": [[3.5, 5.82, 1.18], [9.49, 5.42, 0.73], [5.17, 2.66, 4.62], [2.91, 0.15, 5.85], [0.98, 5.74, 6.71], [6.4, 6.47, 6.77], [7.36, 2.79, 10.03], [4.09, 2.81, 10.35], [0.34, 1.61, 3.13], [3.36, 0.87, 2.38], [2.17, 8.57, 0.99], [8.93, 10.32, 4.66], [0.55, 2.33, 8.11], [6.8, 4.38, 1.79], [7.64, 7.67, 2.22], [7.94, 0.72, 1.58], [5.24, 9.19, 8.23], [8.27, 2.32, 6.53], [5.07, 8.44, 4.64], [2.09, 10.73, 9.07], [10.8, 7.99, 9.27], [3.71, 5.77, 8.4]]}}, "density": {"method": "The volume that VASP's r²SCAN+rVV10 gave after the learned potential's quench.", "known_error": "It was 4% from the measured density (root mean square) in 45 oxide glasses and dense films.", "g_per_cm3": 6.71}, "thermal_conductivity": {"method": "Calculated by the harmonic theory of Allen and Feldman, in r²SCAN+rVV10 without spin, by our plane-wave PAW DFT code. That relaxed the cell's atoms again at its volume, to 0.003 eV/Å, and found its force constants by perturbation theory, at 500 eV and Γ. They were interpolated to 4×4×4 wavevectors, with the long-ranged forces of the Born charges. A mode's diffusivity sums its couplings to the others by the heat flux, and we gave that sum's delta function a Gaussian's standard deviation of 1.1 meV, which is four spacings of the lower half of the modes. The modes have Bose–Einstein statistics, and the structure is frozen at every temperature. Anharmonicity, the long free paths of sound waves, any electrons' heat and a film's interfaces are left out.", "known_error": "It usually reads low, and it failed its check on films. For about 55 bulk oxide glasses at room temperature, it gave a median 0.8 of the measured value, and 0.65 to 1.1 for eight in ten. About a quarter of those were measured as diffusivities, which we multiplied by our own heat capacities. For 19 oxide and nitride films the median was 0.8 too, but that range was 0.5 to 1.6, and it predicted the changes between one laboratory's films no better than assuming none. In–Zn and In–Ga–Zn oxides read 0.45 to 0.75, and no oxide of Hf or Zr could be checked. Other temperatures are nearly unchecked, and the cold values can be much lower still, as Si₃N₄'s was at 100 K.", "at_300_k_w_per_m_k": 0.682, "along_x_y_and_z_at_300_k_w_per_m_k": [0.656, 0.678, 0.71], "by_temperature_w_per_m_k": {"100 K": 0.335, "150 K": 0.464, "200 K": 0.56, "250 K": 0.63, "300 K": 0.682, "400 K": 0.749, "500 K": 0.788, "600 K": 0.811}}, "dielectric_response": {"method": "Perturbation theory in r²SCAN+rVV10 by our DFT code, on a shifted 2×2×2 mesh, with the ions' part from the harmonic modes at Γ. One soft mode can dominate that part in a cell.", "known_error": "These weren't themselves checked against measurements. In 356 oxide cells both constants were a median 2% above those of a method in VASP, whose static constant erred by about 25% against measured oxides. That one was 1.6 to 1.8 times too high for five of nine films with much La or Zr, and only 0.4 to 0.6 of the four highest measured constants, those of Nb₂O₅, SrTa₂O₆, LaLuO₃ and a bismuth borate.", "electronic_dielectric_constant": 3.81, "static_dielectric_constant": 14.1, "mean_born_charges_e": {"Mg": 2.3, "O": -2.24, "Ta": 5.56}}, "run_times": ["r²SCAN+rVV10 relaxation, perturbation theory with a field and Allen–Feldman sums in our DFT code (101 atoms): 654 s on 16 vCPUs (AMD EPYC)."]}